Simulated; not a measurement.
{"formula": "K3Na3VBr8", "space_group": "R-3m", "property": "relaxed structure and formation energy", "method": {"name": "r²SCAN+U+rVV10 (U = 1 eV on V)", "program": "dft", "known_error": "On oxides and halides with a U in our tests, it missed measured formation enthalpies by 0.03 eV per atom and volumes by 2% on average. Its competing phases and elements may have used any of our builds. Put on one zero, their energies agreed within 0.13 meV per atom in nine of ten, but about one magnetic run in fifty ended in another state."}, "notes": ["A learned potential took the relaxation's first steps, and DFT finished it. No distortion of lower symmetry was looked for, except any that an order of spins or orbitals brings, so the crystal may be unstable against one.", "The hull is built from a list of measured and predicted phases of these elements, in the same method. Most of those were relaxed by a learned potential and then loosely by DFT, which in a few left the potential's cell as it was.", "The energies of the metals with a U, and of O₂, F₂ and Cl₂, each have a shift that is fitted to measured formation enthalpies.", "A label such as Br1 counts that element's sites, in the structure's order.", "The formation energy is relative to bcc K, bcc Na, V's fitted energy and solid Br₂.", "Our list of phases has no other structure of this formula, so none was compared.", "In our tests on five chlorides and bromides, the gap in r²SCAN with a U was up to 1.5 eV too narrow.", "r²SCAN+U+rVV10 can choose the wrong magnetic order, or give one to a crystal that really has none."], "caution": "Some of these results are doubtful; see the notes after them.", "values": {"formation_energy_eV_per_atom": -1.731, "energy_above_hull_meV_per_atom": 27, "band_gap_eV": 3.13, "gap_is_direct": true, "least_direct_gap_eV": 3.13, "density_g_per_cm3": 3.14, "volume_Å3_per_atom": 30.86, "magnetic_order": "ferromagnetic", "kind_of_order_is_decided_in_this_method": false, "net_moment_μB_per_formula_unit": 3.0, "dimensions_of_bonding": 3, "is_polar": false, "nearest_neighbours_Å": {"V–Br": 2.7, "Na–Br": 2.95, "K–Br": 3.2}, "neighbours": {"K": "6 Br (2 at 3.20 and 4 at 3.22 Å) [KBr₆ octahedron, angles 74 to 106°]", "Na": "6 Br (2 at 2.95 and 4 at 2.97 Å) [NaBr₆ octahedron, angles 78 to 102°]", "V": "6 Br at 2.70 Å [VBr₆ octahedron]", "Br1": "3 Na at 2.95 Å and 3 K at 3.20 Å", "Br2": "1 V at 2.70 Å, 2 Na at 2.97 Å and 2 K at 3.22 Å"}, "lowest_mixture_of_other_formulas": [{"formula": "K4VBr6", "space_group": "R-3c", "share_of_atoms": 0.489, "formation_energy_eV_per_atom": -1.775, "structure_is_by_analogy": true}, {"formula": "NaBr", "space_group": "Fm-3m", "share_of_atoms": 0.4, "formation_energy_eV_per_atom": -1.8, "structure_is_from": "the Materials Project"}, {"formula": "KVBr3", "space_group": "Pnma", "share_of_atoms": 0.111, "formation_energy_eV_per_atom": -1.528, "structure_is_by_analogy": true}], "energy_above_that_mixture_meV_per_atom": 27}, "structure": {"cell": {"a": 8.487, "c": 22.265}, "sites": [["K", "9d", 0.5, 0, 0.5], ["Na", "9e", 0.5, 0, 0], ["V", "3a", 0, 0, 0], ["Br", "6c", 0, 0, 0.2595], ["Br", "18h", 0.1524, 0.8476, 0.0679]], "relaxed_in": "r²SCAN+U+rVV10 (U = 1 eV on V)", "before_relaxation": {"source": "a calculated one from the Alexandria database", "space_group": "R-3m", "cell": {"a": 8.703, "c": 22.603}, "sites": [["K", "9d", 0.5, 0, 0.5], ["Na", "9e", 0.5, 0, 0], ["V", "3a", 0, 0, 0], ["Br", "6c", 0, 0, 0.2594], ["Br", "18h", 0.1485, 0.8515, 0.0666]]}}, "notes_on_the_results": {"notes": ["Another state ties with parallel spins, which are shown by convention.", "Through its 6 Br, Na shares edges with 4 Na and 2 V. Through its 6 Br, V shares edges with 6 Na. That count leaves out K.", "The magnetic order is undecided, since the lowest states are too close to rank with confidence. The spins lie 8.5 Å or more apart and hardly couple, so they would be paramagnetic at all but the lowest temperatures.", "The gap depends on the order: in r²SCAN+U+rVV10 and on the same k-points, another state, with opposed spins and no net moment, has a gap that is 0.08 eV wider.", "Occupations of the d shells' natural orbitals, out of 1 for each spin, with U = 1 eV on V: V, majority 0.99 × 3, 0.16 × 2 and minority 0.12 × 2, 0.03 × 3.", "The band gap is direct, at the zone-boundary point k = (0, 0.5, 1). Both edges of the gap belong to the majority spin. Here k is in the reciprocal axes of the conventional cell."]}, "run_times": {"relaxation_and_ground_state": ["The learned potential PET-OMat, first guess at the structure, which DFT may not use (15 atoms): 10 s on 4 vCPUs (Intel Xeon).", "r²SCAN+U+rVV10 single point, 4 runs (15 atoms, spin-polarised): from 12 s (36 k-points, light settings) to 17 s (32 k-points, light settings) on 4 vCPUs (Intel Xeon), summing to 59 s.", "r²SCAN+U+rVV10 single point, 5 runs (spin-polarised): from 4 s (30 atoms, 16 k-points, light settings) to 44 s (30 atoms, 54 k-points) on 16 vCPUs, summing to 79 s.", "r²SCAN+U+rVV10 relaxation (15 atoms, 25 k-points, spin-polarised, 5 steps): 11 s on 16 vCPUs (Intel Xeon).", "r²SCAN+U+rVV10 single point (15 atoms, 25 k-points, light settings): 41 s on 4 vCPUs (Intel Xeon).", "r²SCAN+U+rVV10 single point with band energies, 3 runs (15 atoms, 108 k-points, spin-polarised): from 14 s (bands at 11 k-points) to 19 s (bands at 35 k-points) on 16 vCPUs (Intel Xeon), summing to 51 s.", "Together these used 45 vCPU-minutes."]}}